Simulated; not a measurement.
{"material": "amorphous SiO₂/largely crystalline HfO₂ with an oxide layer of C, at 10.9×10¹⁴ cations/cm²", "family": "thinner and thicker dipole layers between amorphous silica and largely crystalline hafnia", "design": {"dopant": "C", "codopant": null, "share": 50, "cations": 12}, "added_cations_1e14_per_cm2": {"C": 10.88}, "method": "Learned potentials made this structure. NEP89 quenched the two films, and PET-MAD relaxed them, and then, with every mass set to 25 u, melted the middle of the stack at 5000 K, held it at 3200 K for 4.5 ps, cooled it to 1400 K in 9 ps and then to 100 K, and relaxed it. r²SCAN at 500 eV (PAW, Γ point, dipole correction) then relaxed it for up to 12 steps, towards 0.12 eV/Å. Atoms tagged 0 stayed where the potentials put them, and those tagged 2 moved as one body. The undoped stacks' and crystalline oxides' values were calculated beforehand in the DFT code, with the same PAW files. A threshold shift is the vacuum step of a blank, which is the same stack with a layer of HfO₂, less this stack's. In trials with C alone, at eight cations a cell, no chain of bonds joined the silica to the hafnia in 12 of 16 cells. The shift of such a cell is that of two separate faces with the oxide between them, and not of a bonded gate stack. About half of the carbon was free CO₂. The blank's layer has as many cations as this one. What HSE06 adds to the blank is taken from a blank with eight. No cell was tested for whether bonds still join the silica to the hafnia.", "check_against_measurements": "At this dose the method failed its check. With La, Al and Y, mean shifts from the blank were 0.37 V off, where predicting no shift gives 0.29, though the three came out in the measured order. From the stack with no layer, which wasn't the check's zero, they were 0.20 V off. The measured values were interpolated or scaled from other doses, and the other elements and quantities are unchecked at this one. No measured shift was compared for C.", "limits": "There is no silicon channel, gate metal or fixed charge, and the layer was put at the interface by hand. The potentials have no explicit long-range electrostatics. PET-MAD's energies favour large dipoles more than r²SCAN's do, so it probably exaggerates differences between layers. The slab's free faces can set its gap. The melt's height is fixed by an assumed volume for each oxide, which the added thickness mostly repeats.", "note": "This is one small glass. Its step scatters from glass to glass by 0.6 to 1.2 V, depending on the layer, so only the mean of many is a prediction. A state's shares are as the DFT code divides it among the atoms, and another division would give other shares.", "zero_of_the_shifts": "The blank only adds HfO₂ to HfO₂, which should shift nothing, yet its vacuum step lies 0.41 ± 0.05 V from that of the stack with no layer, for an unknown cause. So the zero of these shifts is unsure by about that much, and those from the blank were mostly more negative than the measured ones.", "r2SCAN": {"vacuum_step_hafnia_less_silica_eV": -0.433, "slab_gap_eV": 3.799, "highest_filled_state_shares": {"O": 0.95, "Si": 0.0, "Hf": 0.02, "C": 0.03}, "lowest_empty_state_shares": {"O": 0.32, "Si": 0.0, "Hf": 0.02, "C": 0.66}, "threshold_shift_V": -1.407, "largest_force_left_eV_per_angstrom": 0.927, "dopants": {"C": {"effective_coordination_number": 1.97, "oxygen_bond_angstrom": 1.168, "share_of_its_oxygens_on_Si": 0.0, "share_of_its_oxygens_on_Hf": 0.17}}, "Si_O_Si_bridges": 48, "oxygens_on_one_Si": 0, "O_O_bonds": 1}, "structure_from_the_learned_potentials": {"cell_angstrom": [10.5, 10.5, 32.0], "elements": "O O O O O Si Si O O O O O O O Si O O Si O O O Si Si Si Si O O Si O O O Si O Si O O O O O O O Si O O O Si O Si O O Si Si O O Si O Si O O Si Si O O O Si O Si O O Si O Si O O O O Hf Hf O Hf Hf O O O O O O O O Hf O O Hf Hf O Hf O Hf Hf O O O Hf O Hf Hf O Hf O Hf O O O O Hf O Hf Hf O Hf O Hf O Hf O O O O O O O O O O O O O O O Hf Hf Hf O O C O O C O O C C O O O O O O O O C C O C O O O C C C O O O C C O O O O O", "tags": "000100001100000111100001011101001111100100100110101111101101001110011110211212212211111222212122211111211222112122121222111211122212112221212112111111111111111111111111111111111111", "positions_angstrom": [[8.595, 2.858, 5.112], [7.49, 2.323, 7.422], [4.572, 2.184, 7.706], [4.365, 6.351, 11.995], [8.938, 7.068, 8.363], [7.246, 3.088, 6.013], [4.482, 1.883, 6.117], [7.182, 4.684, 6.295], [7.815, 3.026, 11.614], [4.903, 0.035, 9.253], [0.291, 10.341, 7.776], [3.583, 8.041, 5.66], [9.866, 8.601, 6.07], [5.073, 6.066, 6.224], [10.054, 2.414, 5.714], [9.982, 4.618, 11.45], [1.863, 5.583, 11.954], [4.868, 1.652, 9.181], [3.719, 2.15, 10.208], [5.875, 2.416, 5.433], [7.478, 7.368, 6.262], [3.532, 6.531, 6.264], [8.811, 2.454, 8.344], [4.493, 7.958, 11.716], [6.568, 6.095, 6.798], [8.792, 3.751, 9.267], [2.466, 10.013, 10.276], [3.879, 2.178, 11.831], [2.935, 6.519, 7.784], [3.403, 4.974, 9.89], [10.207, 0.818, 5.376], [3.209, 9.513, 6.247], [3.629, 3.728, 12.262], [10.135, 8.807, 11.575], [0.821, 9.668, 12.305], [2.863, 1.024, 12.404], [9.014, 1.152, 9.268], [2.65, 5.409, 5.45], [6.499, 6.269, 8.419], [6.282, 2.163, 9.772], [4.184, 0.282, 5.872], [2.167, 3.931, 5.991], [0.964, 5.698, 9.479], [8.343, 9.506, 7.889], [10.048, 2.59, 7.324], [7.673, 6.806, 9.416], [7.216, 8.024, 21.304], [9.527, 10.202, 8.786], [7.814, 5.684, 10.585], [0.786, 3.398, 5.288], [3.355, 5.148, 11.515], [2.359, 10.043, 11.903], [9.972, 9.398, 10.083], [4.278, 8.161, 10.101], [0.542, 5.789, 11.057], [2.064, 4.099, 7.626], [3.683, 9.473, 9.346], [3.345, 8.858, 12.459], [1.741, 9.798, 5.652], [8.551, 4.238, 10.782], [8.673, 8.107, 7.094], [3.147, 9.31, 7.85], [10.474, 7.245, 11.41], [5.93, 8.553, 12.22], [7.282, 9.125, 11.504], [3.262, 2.797, 5.586], [2.335, 5.307, 8.696], [7.344, 8.224, 10.139], [7.244, 0.248, 11.33], [6.761, 1.802, 11.288], [8.684, 8.891, 12.315], [0.245, 10.005, 6.186], [3.972, 2.757, 26.822], [5.048, 2.752, 23.253], [7.53, 4.43, 21.204], [1.53, 2.756, 26.882], [8.996, 1.056, 22.738], [2.68, 4.506, 26.456], [9.18, 8.005, 24.868], [1.0, 9.672, 21.562], [0.091, 6.255, 25.358], [9.221, 9.761, 26.818], [5.102, 6.284, 23.182], [2.551, 6.291, 23.043], [10.315, 9.744, 23.214], [5.112, 9.76, 23.183], [8.753, 3.34, 17.852], [9.22, 2.76, 26.82], [6.779, 2.758, 26.875], [2.679, 1.005, 26.456], [6.46, 1.008, 25.057], [7.811, 6.221, 22.985], [7.926, 4.507, 26.449], [3.643, 4.517, 22.72], [1.53, 9.754, 26.881], [0.093, 2.757, 25.352], [9.182, 1.014, 24.864], [1.021, 2.919, 21.406], [3.703, 0.966, 22.722], [4.538, 1.127, 15.043], [5.046, 4.436, 21.285], [10.438, 1.028, 21.308], [2.679, 8.004, 26.458], [4.644, 7.287, 20.854], [1.064, 6.286, 21.622], [5.341, 6.258, 25.348], [6.456, 4.508, 25.058], [7.926, 8.007, 26.45], [7.827, 9.828, 22.973], [6.358, 2.772, 21.69], [3.932, 1.008, 24.87], [6.51, 6.165, 19.169], [6.78, 6.258, 26.873], [3.973, 9.76, 26.827], [8.816, 8.018, 22.758], [3.931, 8.012, 24.871], [3.672, 8.013, 22.655], [7.929, 1.008, 26.447], [1.208, 1.007, 25.066], [0.095, 9.755, 25.351], [10.321, 6.235, 23.22], [8.942, 4.49, 22.75], [2.55, 2.664, 22.742], [5.342, 2.757, 25.349], [7.802, 5.927, 13.744], [10.265, 4.535, 21.204], [10.324, 2.807, 23.183], [1.206, 4.508, 25.07], [1.532, 6.255, 26.888], [3.975, 6.258, 26.824], [10.151, 8.007, 21.275], [6.78, 9.758, 26.876], [1.05, 6.266, 19.142], [2.519, 9.788, 22.96], [9.177, 4.514, 24.865], [3.928, 4.512, 24.868], [9.221, 6.257, 26.829], [7.794, 2.761, 23.106], [1.208, 8.002, 25.069], [6.38, 9.91, 21.543], [5.341, 9.758, 25.352], [6.356, 6.119, 21.55], [4.655, 8.745, 20.878], [6.457, 8.009, 25.059], [4.06, 5.189, 14.939], [7.58, 1.113, 21.185], [1.789, 2.295, 19.58], [8.263, 4.245, 17.322], [2.134, 7.987, 21.224], [2.491, 0.622, 20.874], [9.92, 1.756, 14.241], [5.968, 6.92, 18.455], [6.452, 10.368, 15.405], [3.218, 0.778, 18.738], [2.237, 4.633, 21.218], [3.569, 8.922, 15.941], [5.446, 7.655, 17.751], [5.024, 4.545, 14.978], [6.064, 1.729, 18.128], [0.544, 2.032, 14.269], [7.071, 6.58, 14.365], [2.547, 1.236, 19.625], [6.392, 10.142, 19.078], [6.211, 0.687, 18.59], [0.118, 7.128, 14.571], [3.098, 5.834, 14.902], [10.418, 4.914, 15.232], [2.514, 9.4, 15.938], [10.319, 10.346, 18.496], [5.495, 0.496, 15.212], [0.577, 9.737, 19.146], [6.344, 7.234, 14.985], [7.77, 5.159, 16.802], [1.262, 6.271, 18.033], [0.022, 6.017, 14.89], [5.093, 1.109, 21.27], [9.556, 0.423, 17.864], [1.45, 9.863, 15.939], [8.792, 1.48, 14.216], [5.43, 1.849, 12.234]]}, "structure_after_r2SCAN": {"cell_angstrom": [10.5, 10.5, 32.0], "elements": "O O O O O Si Si O O O O O O O Si O O Si O O O Si Si Si Si O O Si O O O Si O Si O O O O O O O Si O O O Si O Si O O Si Si O O Si O Si O O Si Si O O O Si O Si O O Si O Si O O O O Hf Hf O Hf Hf O O O O O O O O Hf O O Hf Hf O Hf O Hf Hf O O O Hf O Hf Hf O Hf O Hf O O O O Hf O Hf Hf O Hf O Hf O Hf O O O O O O O O O O O O O O O Hf Hf Hf O O C O O C O O C C O O O O O O O O C C O C O O O C C C O O O C C O O O O O", "tags": "000100001100000111100001011101001111100100100110101111101101001110011110211212212211111222212122211111211222112122121222111211122212112221212112111111111111111111111111111111111111", "positions_angstrom": [[8.595, 2.858, 5.112], [7.49, 2.323, 7.422], [4.572, 2.184, 7.706], [4.376, 6.35, 11.986], [8.938, 7.068, 8.363], [7.246, 3.088, 6.013], [4.482, 1.883, 6.117], [7.182, 4.684, 6.295], [7.827, 3.026, 11.612], [4.912, 0.037, 9.252], [0.291, 10.341, 7.776], [3.583, 8.041, 5.66], [9.866, 8.601, 6.07], [5.073, 6.066, 6.224], [10.054, 2.414, 5.714], [9.991, 4.622, 11.436], [1.869, 5.589, 11.956], [4.873, 1.654, 9.181], [3.727, 2.15, 10.211], [5.875, 2.416, 5.433], [7.478, 7.368, 6.262], [3.532, 6.531, 6.264], [8.811, 2.454, 8.344], [4.506, 7.955, 11.71], [6.568, 6.095, 6.798], [8.791, 3.754, 9.263], [2.48, 10.013, 10.274], [3.883, 2.181, 11.832], [2.935, 6.519, 7.784], [3.396, 4.969, 9.893], [10.207, 0.818, 5.376], [3.209, 9.513, 6.247], [3.641, 3.731, 12.262], [10.147, 8.812, 11.573], [0.837, 9.666, 12.3], [2.882, 1.016, 12.408], [9.014, 1.152, 9.268], [2.65, 5.409, 5.45], [6.499, 6.269, 8.419], [6.283, 2.169, 9.782], [4.184, 0.282, 5.872], [2.167, 3.931, 5.991], [0.968, 5.715, 9.479], [8.343, 9.506, 7.889], [10.048, 2.59, 7.324], [7.674, 6.805, 9.414], [6.817, 7.743, 21.176], [9.527, 10.202, 8.786], [7.817, 5.683, 10.584], [0.786, 3.398, 5.288], [3.361, 5.15, 11.519], [2.376, 10.04, 11.901], [9.978, 9.399, 10.082], [4.294, 8.163, 10.095], [0.55, 5.795, 11.056], [2.064, 4.099, 7.626], [3.693, 9.474, 9.342], [3.359, 8.852, 12.446], [1.741, 9.798, 5.652], [8.56, 4.24, 10.777], [8.673, 8.107, 7.094], [3.147, 9.31, 7.85], [10.477, 7.248, 11.417], [5.948, 8.536, 12.22], [7.29, 9.125, 11.504], [3.262, 2.797, 5.586], [2.335, 5.307, 8.696], [7.356, 8.223, 10.14], [7.239, 0.247, 11.329], [6.763, 1.804, 11.295], [8.696, 8.907, 12.315], [0.245, 10.005, 6.186], [3.544, 2.485, 26.696], [4.63, 2.482, 23.113], [7.116, 4.163, 21.072], [1.102, 2.484, 26.757], [8.582, 0.775, 22.61], [2.252, 4.234, 26.331], [8.752, 7.733, 24.742], [0.597, 9.392, 21.449], [-0.337, 5.983, 25.232], [8.792, 9.488, 26.692], [4.684, 6.016, 23.052], [2.135, 6.012, 22.92], [9.894, 9.477, 23.084], [4.691, 9.465, 23.059], [9.08, 3.378, 17.707], [8.792, 2.488, 26.695], [6.35, 2.486, 26.749], [2.25, 0.733, 26.33], [6.031, 0.736, 24.931], [7.387, 5.946, 22.866], [7.498, 4.235, 26.324], [3.232, 4.235, 22.588], [1.102, 9.482, 26.755], [-0.335, 2.485, 25.226], [8.754, 0.742, 24.739], [0.601, 2.657, 21.273], [3.287, 0.682, 22.602], [3.861, 1.962, 15.138], [4.63, 4.166, 21.158], [10.036, 0.751, 21.175], [2.251, 7.732, 26.332], [4.241, 6.991, 20.705], [0.654, 6.011, 21.516], [4.913, 5.986, 25.222], [6.027, 4.236, 24.932], [7.498, 7.734, 26.324], [7.406, 9.547, 22.864], [5.946, 2.494, 21.543], [3.504, 0.736, 24.745], [6.045, 5.844, 18.979], [6.351, 5.986, 26.748], [3.544, 9.488, 26.702], [8.402, 7.739, 22.636], [3.502, 7.74, 24.745], [3.262, 7.732, 22.525], [7.501, 0.736, 26.322], [0.78, 0.734, 24.941], [-0.334, 9.483, 25.226], [9.897, 5.964, 23.094], [8.52, 4.218, 22.621], [2.134, 2.374, 22.582], [4.914, 2.485, 25.223], [8.017, 6.131, 13.823], [9.848, 4.274, 21.072], [9.909, 2.536, 23.042], [0.778, 4.236, 24.945], [1.104, 5.983, 26.763], [3.547, 5.986, 26.699], [9.744, 7.738, 21.156], [6.352, 9.486, 26.75], [0.64, 6.102, 18.948], [2.103, 9.508, 22.843], [8.749, 4.241, 24.74], [3.5, 4.239, 24.742], [8.792, 5.985, 26.704], [7.374, 2.482, 22.961], [0.779, 7.73, 24.943], [5.969, 9.614, 21.444], [4.913, 9.486, 25.226], [5.944, 5.848, 21.432], [4.26, 8.455, 20.738], [6.029, 7.736, 24.933], [4.356, 4.958, 15.188], [7.176, 0.811, 21.06], [1.414, 1.997, 19.468], [8.663, 4.389, 17.323], [1.725, 7.708, 21.105], [2.108, 0.287, 20.714], [9.578, 1.702, 14.032], [5.249, 6.374, 18.3], [5.628, 11.075, 15.727], [2.828, 0.49, 18.588], [1.824, 4.361, 21.088], [2.836, 9.596, 15.743], [4.472, 6.861, 17.59], [5.395, 4.47, 15.375], [5.706, 1.754, 18.492], [0.199, 1.959, 13.875], [7.241, 6.714, 14.462], [2.158, 0.931, 19.492], [5.91, 9.979, 18.893], [5.788, 0.621, 18.688], [0.51, 7.241, 14.591], [3.323, 5.451, 15.006], [10.708, 4.971, 14.968], [1.762, 9.959, 15.977], [9.732, 10.21, 18.629], [4.744, 1.265, 15.431], [0.078, 9.502, 19.031], [6.464, 7.295, 15.099], [8.254, 5.409, 16.939], [0.825, 6.372, 17.865], [0.364, 6.104, 14.776], [4.684, 0.812, 21.164], [8.888, 0.363, 18.208], [0.674, 10.311, 16.186], [8.453, 1.443, 14.184], [5.434, 1.86, 12.243]]}, "run_times": ["melt and quench of 2 cells with the learned potential PET-MAD, 64 runs (180 atoms): 2,877 to 6,051 s each on 4 vCPUs (AMD EPYC, Intel Xeon).", "r²SCAN relaxation, 117 runs (180 atoms): 285 to 1,718 s each on 16 vCPUs (AMD EPYC, Intel Xeon).", "HSE06 single point, 3 runs (180 atoms): 545 to 676 s each on 16 vCPUs (AMD EPYC).", "r²SCAN relaxation, 4 runs (180 atoms): 902 to 1,943 s each on 16 vCPUs (AMD EPYC, Intel Xeon)."]}